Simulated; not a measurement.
{"formula": "MgCo2O4", "space_group": "Fd-3m", "property": "phonon-limited carrier mobility", "of": {"carriers": "electrons"}, "method": {"name": "Iterated Boltzmann equation with all phonons and electron–phonon matrix elements in PBEsol at the structure given, dipoles and quadrupoles included, on bands that our own script fitted to HSE06's, without spin–orbit coupling", "program": "ABINIT 10.8.3, and our DFT code for HSE06's bands", "known_error": "It leaves out defects, dopants, polarons and two-phonon scattering, and in our tests ten mobilities of crystals without oxygen came out 0.7 to 3.2 times those measured, and those of KTaO₃'s and anatase's electrons, which lie in bands of d states, five and eight times."}, "notes": ["The remaining notes are on the crystal's structure and ground state.", "In a compound of low-spin Fe, Co or Ni without moments, the gap in r²SCAN+U can be too wide as well as too narrow."], "structure": {"origin_choice": 2, "cell": {"a": 8.089}, "sites": [["Mg", "8a", 0.125, 0.125, 0.125], ["Co", "16d", 0.5, 0.5, 0.5], ["O", "32e", 0.2637, 0.2637, 0.2637]], "relaxed_in": "r²SCAN+U (U = 2.3 eV on Co)", "starting_structure": "a calculated one from the Materials Project"}, "values": {"drift_mobility_300K_cm2_per_V_s": 92, "weighted_mobility_300K_cm2_per_V_s": 490, "diffusion_coefficient_300K_cm2_per_s": 2.4, "momentum_relaxation_time_300K_fs": 49, "acoustic_branches_share_of_resistance_to_nearest_5_percent": 15, "conductivity_mass_300K_in_electron_masses": 0.94, "density_of_states_mass_of_all_valleys_300K_in_electron_masses": 3.0, "effective_density_of_states_300K_1e19_per_cm3": 13, "modelled_seebeck_coefficient_at_1e18_per_cm3_300K_microvolt_per_K": -580, "modelled_highest_power_factor_300K_microwatt_per_cm_K2": 47, "electronic_permittivity": 5.3, "static_permittivity": 8.4, "highest_phonon_energy_meV": 86}, "ground_state": {"method": "r²SCAN+U", "program": "our DFT code", "energy_above_hull_meV_per_atom": 0, "magnetic_order": "none"}, "notes_on_the_results": {"notes": ["The electrons lie in six valleys near k = (0.96, 0, 0) in the cell's reciprocal vectors. The valleys' places and number are PBEsol's. The band nearest the gap holds 62% of the electrons, and the next bands hold the rest.", "The permittivities are PBEsol's, with its gap widened by 3.52 eV, as much as HSE06 widens it between PBEsol's edges. 1/ε∞ − 1/ε₀, together with the polar phonons' energy, sets how strongly those of long wavelength scatter. At shorter wavelengths the scattering keeps more of PBEsol's own screening.", "The Seebeck coefficient and the power factor are from a model with these carriers alone, in which the conductivity is a power of the energy, fitted to the Boltzmann equation's solution. The power factor is the highest within the doping that the model covers, at about 10²⁰ per cm³. The model leaves out scattering by dopants, screening by their carriers, and phonon drag. In our tests on 19 samples of seven crystals, within the doping that it covers, the model gave 0.3 to 1.4 times the measured Seebeck coefficients, and typically 0.8 times. It gave 1.2 to 6 times four measured power factors. Whether a crystal with so wide a gap can be doped that far isn't calculated. With a third as many wavevectors the power factor is 11% higher.", "With PBEsol's own bands (conductivity mass 0.98 mₑ) and electronic permittivity (10.0), the mobility would be about 1.7 times as high. With a third as many wavevectors for the carriers, the mobility is 7% higher."]}, "run_times": {"this_property": ["ABINIT, PBEsol search for band valleys with its ground state (14 atoms): 13 min on 32 vCPUs (AMD EPYC).", "ABINIT, PBEsol DFPT electron–phonon coupling with its ground state and iterative Boltzmann mobilities (14 atoms, 3×3×3 q-mesh, k-meshes up to 28×28×28 near the band edge): 9.9 h on 60 vCPUs (AMD EPYC)."]}}